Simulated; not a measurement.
{"formula": "InGa2N3", "space_group": "Cmc2_1", "property": "orbital make-up of the electronic states", "method": {"name": "r²SCAN, with Löwdin's projections of the states", "program": "our DFT code", "known_error": "In our tests on 61 crystals, our DFT code and VASP agreed within 0.05 eV on a centre and 1 point on a share nine times in ten, but another choice of orbitals often changes a share by 10 to 60% of itself, and typically moves a centre by 0.1 eV, or by 0.3 for an early metal's d and 0.7 for a metal's p."}, "notes": ["Our DFT code projects the states on free atoms' orbitals, made orthogonal by Löwdin's method, and our own script averages over energy, so counts and shares are approximate.", "A shell's centre is the mean energy of the middle 80% of its filled states, over all its element's atoms, and its marks are the means around their 10% and 90% points. Its count includes its share of the bonds, so a formally empty shell has one too.", "What a shell has below the lowest energy that is counted, as in the 2s bands of N, O and F, is left out, so its count can be short.", "Energies are from the valence-band top, and states are counted down to −12 eV, or −17 for In 5s and Ga 4s. A shell may have gaps between its marks, so its centre is a mean and needn't be a level. Weight in a distant band can pull a mark far out, and the centre too.", "The shares of the highest filled and the lowest empty state are means over any states that are degenerate with them. Those within 0.3 eV can differ, since a flatter band nearby can outweigh that state.", "These states are calculated without spin–orbit coupling, which would split In 5p.", "The remaining notes are on the crystal's structure and ground state.", "The gap in r²SCAN is typically 20 to 30% too narrow, by our tests."], "caution": "Some of these results are doubtful; see the notes after them.", "structure": {"cell": {"a": 9.919, "b": 5.72, "c": 5.335}, "sites": [["In", "4a", 0, 0.1751, 0], ["Ga", "8b", 0.1705, 0.3366, 0.4968], ["N", "4a", 0, 0.1926, 0.5935], ["N", "8b", 0.1804, 0.3467, 0.1304]], "relaxed_in": "r²SCAN", "starting_structure": "a calculated one from the Materials Project"}, "values": {"filled_shells": {"In 5s": {"electrons_per_atom": 0.8, "centre_eV": -5.54, "lower_mark_eV": -14.2, "upper_mark_eV": -2.6}, "In 5p": {"electrons_per_atom": 0.9, "centre_eV": -2.93, "lower_mark_eV": -7.7, "upper_mark_eV": -1.0}, "Ga 4s": {"electrons_per_atom": 0.7, "centre_eV": -7.31, "lower_mark_eV": -15.7, "upper_mark_eV": -3.3}, "Ga 4p": {"electrons_per_atom": 1.0, "centre_eV": -3.42, "lower_mark_eV": -8.5, "upper_mark_eV": -1.3}, "N 2p": {"electrons_per_atom": 4.2, "centre_eV": -2.6, "lower_mark_eV": -5.6, "upper_mark_eV": -0.8}}, "shares_within_0.3_eV_of_the_valence_band_top_percent": {"N 2p": 92, "Ga 4p": 2, "In 5p": 2, "the rest": 5}, "shares_within_0.3_eV_of_the_conduction_band_bottom_percent": {"In 5s": 24, "Ga 4s": 23, "N 2p": 13, "Ga 4p": 2, "In 5p": 1, "the rest": 37}, "shares_of_the_highest_filled_state_percent": {"N 2p": 94, "In 5p": 1, "the rest": 5}, "shares_of_the_lowest_empty_state_percent": {"Ga 4s": 28, "In 5s": 27, "N 2p": 4, "the rest": 41}}, "ground_state": {"method": "r²SCAN", "program": "our DFT code", "energy_above_hull_meV_per_atom": 12, "magnetic_order": "none"}, "notes_on_the_results": {"notes": ["At the conduction-band bottom the band is so light that few k-points lie near it, so the shares within 0.3 eV of it may be off by 10 points.", "The rest of the states lies in shells that aren't named, such as most elements' outer s, or in no orbital, as between the atoms. At the lowest empty state it is so large that the named shells are a poor description."]}, "run_times": {"this_property": ["Our DFT code, r²SCAN single point with density of states (12 atoms, 5×5×5 k-mesh, 11×11×11 k-mesh for the density of states): 23 s on 16 vCPUs (AMD EPYC)."]}}